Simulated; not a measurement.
{"formula": "KTaS5", "space_group": "P2_1/c", "property": "point defect", "of": {"defect": "S vacancy", "site": ["S", "4e", 0.2046, 0.2167, 0.8128]}, "method": {"name": "r²SCAN supercell at one k-point, searched from several starting structures in PBEsol, corrected for its size, and set against HSE06's band edges", "program": "VASP 6.6.1, with our DFT code for the band edges and the permittivity, and pydefect 0.10.1 for the correction", "known_error": "Seven anion vacancies' levels were 0.6 eV from measured ones on average; formation energies were 0.5 eV off for Schottky and Frenkel pairs, nearly all in halides, and a like calculation of neutral oxygen vacancies was 0.8 eV off."}, "notes": ["The remaining notes are on the crystal's structure and ground state.", "The gap in r²SCAN is typically 20 to 30% too narrow, by our tests."], "caution": "Some of these results are doubtful; see the notes after them.", "structure": {"cell": {"a": 15.388, "b": 6.466, "c": 15.615, "beta": 120.47}, "sites": [["K", "4e", 0.1493, 0.1392, 0.0852], ["K", "4e", 0.3496, 0.6371, 0.9323], ["Ta", "4e", 0.0362, 0.0659, 0.7444], ["Ta", "4e", 0.4649, 0.5815, 0.7084], ["S", "4e", 0.0402, 0.6508, 0.3775], ["S", "4e", 0.0572, 0.5966, 0.1094], ["S", "4e", 0.1112, 0.7308, 0.7378], ["S", "4e", 0.1237, 0.1622, 0.3751], ["S", "4e", 0.2046, 0.2167, 0.8128], ["S", "4e", 0.297, 0.7385, 0.6056], ["S", "4e", 0.3754, 0.6464, 0.2496], ["S", "4e", 0.3885, 0.2471, 0.6263], ["S", "4e", 0.4453, 0.083, 0.0538], ["S", "4e", 0.4594, 0.1342, 0.3372]], "relaxed_in": "r²SCAN", "starting_structure": "a measured one from the Crystallography Open Database"}, "values": {"host_band_gap_eV": 2.42, "stable_charges": [0], "further_charges_may_be_stable": true, "transition_levels": [], "formation_energy_with_fermi_level_at_valence_band_top_eV": {"0": 0.35}, "formation_energy_with_fermi_level_in_mid_gap_eV": 0.35, "growth_for_these_energies": {"favours_the_defect": "most", "chemical_potentials_from_elements_at_0_K_eV": {"S": -0.05}, "in_equilibrium_with": ["solid KTaS₃ from Alexandria"]}, "opposite_growth": {"chemical_potentials_from_elements_at_0_K_eV": {"S": 0.0}, "in_equilibrium_with": ["elemental S"], "adds_to_formation_energy_eV": 0.05}}, "ground_state": {"method": "r²SCAN", "program": "our DFT code", "energy_above_hull_meV_per_atom": 0, "magnetic_order": "none"}, "notes_on_the_results": {"notes": ["Charges from +2 to −2 were calculated, in a supercell of 112 atoms whose images lie 12.9 Å apart. There, at one mean-value k-point, away from Γ, VASP relaxed 13 defect structures with PBEsol, and then, with r²SCAN, the best at each charge that the defect held. A relaxation stops, often at its first step in the second functional, once it is predicted to gain under 4 meV more in the first or 8 meV in the second, and that gain is counted. One that runs out of steps may have up to 50 meV left. The size correction (after Kumagai and Oba) uses a static permittivity taken as 6.7 to 13.0 by axis. In our DFT code's perturbation theory with r²SCAN a polar vibration is too near zero in frequency to fix the permittivity, and that vibration is taken as real and very soft. Of three sites it is on the one that is lowest at a charge of 0, by 0.10 and 0.33 eV in PBEsol. Its other charges were started only there, and on another site its levels may differ. Of the ten sites that S has, only three were calculated.", "Aligned by the mean electrostatic potential, HSE06's valence-band top lies 0.37 eV below r²SCAN's, and its conduction-band bottom 0.26 eV above r²SCAN's, whose gap is 1.79 eV with the supercell's settings. These values leave out spin–orbit coupling, which hardly changes the ground state's gap. Unless it is said below, a deep level stays put while those edges move, so its depth changes by that edge's shift.", "At a charge of 0, its nearest S (at first 2.08 Å away) moves about 0.5 Å inwards, and its nearest Ta (at first 2.45 Å away) moves about 0.1 Å outwards. At a charge of −2, its nearest S (at first 2.08 Å away) moves about 0.45 Å inwards, and its nearest Ta (at first 2.45 Å away) moves about 0.3 Å outwards, and two S have formed a bond of 2.21 Å.", "The following capture's numbers are only for information, and aren't settled, since the energy of one of its two charges isn't. At a charge of −2 the defect can capture a hole from the valence-band top, which frees 1.96 eV. The atoms then move, by 11.3 amu^½ Å in mass-weighted distance, and give 0.67 eV to phonons, so the emission peaks at 1.29 eV. By the forces that set off that motion, the phonons' mean energy is 16 meV, and so the Huang–Rhys factor is 43. That makes the band 0.24 eV wide at half its height in the cold, and 0.45 eV at 300 K. The two states' parabolas cross 0.61 eV up, which is the classical barrier to capture without light. Any error in HSE06's gap passes into these energies. This capture is at the level (−1/−2), 1.96 eV above the valence-band top and 0.46 eV below the conduction-band bottom. That isn't among the levels above, since the state at a charge of −1 misses being stable by 0.11 eV where it comes nearest. In that state, with one unpaired electron and 77% of the atoms' spin on two Ta, its nearest S (at first 2.08 Å away) moves about 0.5 Å inwards, and its nearest Ta (at first 2.45 Å away) moves about 0.2 Å outwards.", "At a charge of −2, but for the move of the conduction-band bottom to HSE06's, electrons are bound hardly more deeply than in the perfect crystal, if at all, and may lie on the host. So that charge isn't counted. A separate search, for the crystal's doping limits, found this defect lower, with a formation energy at the valence-band top of 9.06 eV at a charge of −4, though perhaps on another site. So a stable charge or a level may be missing or wrong here. Whether a charge more negative than 0 is stable isn't known, since that turns on an energy that this method can't give.", "These numbers aren't settled, and are only for information. With the Fermi level at the valence-band top, the formation energy came out at 2.53 eV at a charge of −1 and 4.49 eV at −2. Counted from the valence-band top, the runs put the level (0/−2) at 2.07 eV.", "HSE06 often makes so wide a gap too narrow, by a few tenths of an eV or, in the widest, by over 2 eV, so levels may lie further from one edge or both than is given, and one just inside the true gap may be missed. The edges' error also passes into the formation energies of charged states, and of those with a shallow or localised carrier."]}, "run_times": {"this_property": ["Our DFT code, r²SCAN single point (56 atoms, 12 k-points): 2.0 min on 16 vCPUs (Intel Xeon).", "Our DFT code, HSE06 single point with band energies (56 atoms, 9 k-points, bands at 3 k-points): 20 min on 32 vCPUs (Intel Xeon).", "Our DFT code, r²SCAN single point with band energies (56 atoms, 20 k-points, bands at 4 k-points): 38 s on 16 vCPUs (Intel Xeon).", "Our DFT code, r²SCAN DFPT Γ-point phonons, permittivity and Born charges with their ground state (56 atoms, 15 k-points, further k-points of its own for the field's response): 9.4 min on 16 vCPUs (Intel Xeon).", "pydefect, finite-size charge corrections, 13 runs: 2 to 4 s each on 4 vCPUs (AMD EPYC), summing to 31 s.", "Its runs, timed or not, include those on the perfect crystal, and any on an element, but not those behind its hull of competing phases."]}}